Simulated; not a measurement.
{"film": "organosilicate glass (SiCOH) with one methyl group to three Si", "gas": "CO₂", "method": "Plane-wave PAW DFT in VASP 6.6.1, at Γ, in fixed periodic cells with one neutral molecule or atom of the gas. The learned potential PET-MAD-S 1.6, with D3, proposed the sites and paths, and chose the optimiser's steps. Any structure here was then relaxed on r²SCAN+rVV10's own forces, with a cutoff of 400 eV and VASP's standard PAW datasets for most non-metals. Those settings also gave the vibrations, and leave multiple bonds such as N₂'s about 1% too long. Energies are single points at those structures, with more accurate datasets and a cutoff of 600 eV, in r²SCAN+rVV10, rev-vdW-DF2, PBE0-D3(BJ) and r²SCAN. The last lacks long-range dispersion, and any of them may prefer another site or path than the first's. Spin is assumed to be absent. Energies have no zero-point or thermal term, unless they say so.", "cells": "The film is modelled by 5 periodic cells, with no surface, which were chosen from 12 for a low energy and a wide gap. Each was built from chosen groups, with no dangling bond, by Wooten, Winer and Weaire's bond switching on our own rough springs, at a chosen 1.72 g/cm³, so its chemistry is assumed, and a deposited film has more defects. The learned potential PET-MAD-S 1.6 then relaxed each, with or without a brief anneal, and kept whichever of 60 or more local disturbances lowered it, and r²SCAN+rVV10 relaxed it to zero stress. This case tried 5 of them, with their atoms relaxed again in VASP.", "check_against_measurements": "This case has no verdict of its own. r²SCAN+rVV10's medians, with zero-point energy, were compared with measurements by marks that were set beforehand. Plain, melt-quenched amorphous SiO₂ passes, against silica glass. For He, Ne, H₂, O₂, Ar and N₂ the barriers to diffusion are off by 0.11 eV (14%) on average, and the permeabilities, at 200 to 1,000 °C, by a factor of 5. With Kr too, the permeabilities' activation energies are off by 0.16 eV (19%). Ar's barriers are too high, and O₂'s and N₂'s too low. SiO₂ of ordinary density that was built by bond switching is too open: its permeabilities are about 30 times too high, and their activation energies just miss their mark of 25%. A looser set of four barriers to diffusion, whose real films may differ from these cells, is off by 44%, and misses its mark of 35%. He's in amorphous ZrSiO₄ is within 1%, and water's is too low by under 10% in SiO₂ and by about a quarter in porous SiCOH, but H₂'s in hydrogenated carbon is six times too high. Against membranes that probably have pores or defects, with no mark, the activation energies of He and H₂ in SiC:H are six to eight times too high, and in the most methylated SiCOH, He's is about 20% too high and CO₂'s a third of the measured one. So a deposited film may pass a gas far more easily than these cells do.", "known_errors": "These are of the barrier to permeation in r²SCAN+rVV10, with percentages of the values' mean size. A case's cells scatter by 0.42 eV (37%) on average, as a standard deviation, so a median of five is itself rough. In cells of 22 films, nearly all of light elements, eight k-points or single points in a second code (our DFT code) each moved it by under 0.01 eV (under 1%) on average. Relaxing at the final settings moved it by 0.02 eV (1%), mostly through one cell that fell by a fifth. In the learned potential, eight copies of the cell with one molecule lowered it by 0.04 eV (3%) on average, and by up to 0.12 eV, in the 20 that converged. A harder search from another seed gave the same value, to 0.03 eV, in 24 of 28 cells, a lower one in two, a higher one in one, and no path in one. ", "film_alone": {"atoms_in_a_cell": {"Si": 30, "C": 10, "O": 55, "H": 30}, "density_g_per_cm3": 1.81, "median_gap_at_Γ_eV": {"r²SCAN+rVV10": 6.2, "rev-vdW-DF2": 5.37, "PBE0-D3(BJ)": 8.0, "r²SCAN": 6.34}}, "definitions": "A cell's path is the lowest that was found on which the gas can go on without end, in any one direction, through the periodic film. A window is a narrow place between two voids, and a top is a maximum of the energy along a path. The barrier to permeation is the highest top's energy minus the free gas's, and is negative where the whole path lies below that. The barrier to diffusion is that top's energy minus the cell's lowest site's, for a gas that has come to equilibrium among the sites. The gas has to stay whole, with no new covalent bond, though it may bind to a metal's ion, and H₂O, NH₃, HF and H₂ to any cation. Nothing here includes pinholes, cracks, grain boundaries, pores wider than a cell or transport after a reaction, any of which can carry far more in a real film. The potential searched the windows, dropping any hop in which the gas reacts, and it alone shows that a path joins up. DFT converged those of its tops that could be the highest, and their rivals, and then relaxed to both sides of the highest. A ring is a loop of the film's bonds at that top. The gas is followed in straight lines from the top to the minima on both sides, and may cross the smallest ring well before or after the top, which counts only if that ring is still whole. A larger ring is also named if one was found around the gas at the top. A top's lowest vibration is taken for the one along the path, and is left out. The gas's vibrations are harmonic, with the film held. One whose force constant is negative or under 0.05 eV/Å² is listed as soft, and is raised to that wherever it's used. The film's strain energy is that of its atoms as they stand, with the gas taken away, minus the relaxed film's. Two of the film's atoms count as bonded up to 0.33 Å beyond their covalent radii's sum, but not a metal to a metal, Si or Ge, nor two cations that only share an edge. A bond is listed as broken or made only if their distance also changes by more than 0.5 Å.", "cells_with_a_value": 5, "doubts": ["Some of these results are doubtful; see the notes after them."], "median_barrier_to_permeation_eV": {"r²SCAN+rVV10": 0.22, "rev-vdW-DF2": 0.38, "PBE0-D3(BJ)": 0.34, "r²SCAN": 0.54}, "methods_with_dispersion_agree_on_that": {"on_the_sign": true, "spread_eV": 0.16, "as_a_percent_of_r²SCAN+rVV10's": 73}, "median_barrier_to_diffusion_eV": {"r²SCAN+rVV10": 0.65, "rev-vdW-DF2": 0.73, "PBE0-D3(BJ)": 0.71, "r²SCAN": 0.7}, "r²SCAN+rVV10's_medians_with_the_gas's_zero-point_energy_eV": {"permeation": 0.25, "diffusion": 0.66}, "rough_permeability": {"about": "By transition-state theory at each cell's highest top alone: (kT/h) × (q_top/q_gas) × exp(−E/kT) × L²/(3V) ÷ RT. E is the barrier to permeation with no zero-point energy, L the path's repeat and V the cell's volume. q_top is the partition function of the gas's vibrations there, less the lowest, and q_gas the free ideal gas's in a unit volume, both from the bottoms of their wells. Every method takes r²SCAN+rVV10's vibrations. For a dilute gas, the flux through a film is this times the difference in pressure, divided by the thickness. It leaves out other paths and tops, tunnelling, the film's own motion and any change in the film on heating. It's therefore uncertain by a power of ten at best, and by many where the barrier is high, the film is cold or the cells differ. At 25 °C the median cell's lowest site would be half full at about 1e5 Pa, above which the gas isn't dilute and this may not hold.", "median_log10_of_mol_per_m_s_Pa": {"25 °C": {"r²SCAN+rVV10": -19.4, "rev-vdW-DF2": -22.1, "PBE0-D3(BJ)": -21.4, "r²SCAN": -24.8}, "200 °C": {"r²SCAN+rVV10": -17.7, "rev-vdW-DF2": -19.4, "PBE0-D3(BJ)": -19.0, "r²SCAN": -21.1}, "400 °C": {"r²SCAN+rVV10": -16.8, "rev-vdW-DF2": -18.0, "PBE0-D3(BJ)": -17.7, "r²SCAN": -19.2}}, "r²SCAN+rVV10's_in_each_cell": {"25 °C": [-18.4, -13.4, -21.3, -19.4, -23.5], "200 °C": [-17.2, -13.9, -19.0, -17.7, -20.6], "400 °C": [-16.5, -14.0, -17.7, -16.8, -19.1]}}, "by_cell": {"cell 1": {"search": "The potential tried 74 windows and relaxed 69 hops among 61 sites, in 44,061 force calls. The path repeats after 12.1 Å. DFT was run at 6 of its 8 tops, and at 8 of rival paths.", "highest_top": {"energy_above_the_free_gas_eV": {"r²SCAN+rVV10": 0.14, "rev-vdW-DF2": 0.25, "PBE0-D3(BJ)": 0.26, "r²SCAN": 0.42}, "r²SCAN+rVV10": {"zero-point_energy_above_the_free_gas's_eV": 0.03, "gas's_wavenumbers_per_cm": [50, 130, 140, 190, 630, 640, 1350, 2410], "gas's_bonds_Å": [1.167, 1.17], "nearest_contacts_Å": "C···H 2.37, O···H 2.48, O···H 2.60, O···H 2.61, C···O 2.74, O···O 2.76", "gas's_Bader_charge": -0.04, "from_its_centre_to_the_untouched_film's_nearest_atom_Å": 1.24, "film's_largest_move_Å": "H 1.45", "film's_strain_energy_eV": 0.35, "film's_bonds_changed": "none", "gas's_atoms_from_its_centre_Å": "C 0.01 0.01 0.01; O 0.08 -0.89 0.75; O -0.09 0.89 -0.76", "film's_atoms_within_4_Å_of_that_centre": "H -1.13 -1.54 -1.38; H -2.23 -0.14 -1.48; O 2.74 0.04 -0.08; C -2.17 -1.22 -1.40; H -1.31 0.21 2.66; H 0.43 0.33 3.03; O 1.74 2.50 0.53; H 0.63 -1.97 -2.72; Si 2.97 1.67 -0.20; O 2.31 -2.55 -0.66; H -0.14 -0.54 -3.47; C -0.57 0.22 3.47; H -2.66 2.22 0.64; Si 3.33 -1.28 -0.82; O -3.30 -1.08 1.33; Si -3.20 -1.92 -0.06; H -2.60 -1.62 -2.33; H -1.71 2.79 2.03; H 2.37 1.63 -2.58; C 0.15 -1.58 -3.63"}}, "barrier_to_diffusion_eV": {"r²SCAN+rVV10": 0.55, "rev-vdW-DF2": 0.61, "PBE0-D3(BJ)": 0.63, "r²SCAN": 0.59}, "the_step_across_that_top_in_r²SCAN+rVV10": {"gas's_move_Å": 3.9, "film's_largest_move_Å": 1.2, "smallest_ring_found_that_the_gas_passes_through": "our search found none, but can miss a large one", "top_above_the_minima_on_its_two_sides,_at_the_relaxations'_settings_eV": [0.38, 0.12]}}, "cell 2": {"search": "The potential tried 74 windows and relaxed 44 hops among 37 sites, in 27,295 force calls. The path repeats after 12.1 Å. DFT was run at 6 of its 7 tops, and at 5 of rival paths.", "highest_top": {"energy_above_the_free_gas_eV": {"r²SCAN+rVV10": -0.12, "rev-vdW-DF2": -0.04, "PBE0-D3(BJ)": -0.08, "r²SCAN": 0.1}, "r²SCAN+rVV10": {"it_is": "a converged saddle", "zero-point_energy_above_the_free_gas's_eV": 0.02, "gas's_wavenumbers_per_cm": [50, 70, 90, 150, 630, 640, 1350, 2410], "gas's_bonds_Å": [1.168, 1.169], "nearest_contacts_Å": "O···H 2.23, C···H 2.55, O···H 2.60, C···H 2.65, C···H 2.78, C···H 2.84", "gas's_Bader_charge": -0.03, "from_its_centre_to_the_untouched_film's_nearest_atom_Å": 2.33, "film's_largest_move_Å": "H 0.70", "film's_strain_energy_eV": 0.08, "film's_bonds_changed": "none", "gas's_atoms_from_its_centre_Å": "C 0.00 0.00 0.00; O 0.63 0.71 0.68; O -0.63 -0.71 -0.68", "film's_atoms_within_4_Å_of_that_centre": "H -1.42 1.88 -0.97; H 1.59 0.26 -2.10; H -1.00 -2.43 0.69; H 0.22 1.36 -2.41; H -2.28 0.61 1.58; H -1.45 -0.77 2.34; C 1.08 0.86 -2.87; H 3.17 0.15 0.75; C -2.13 0.07 2.52; H -3.07 1.26 -0.76; C -2.47 2.01 -1.28; C -0.89 -3.32 1.32; H -1.64 0.75 3.22; H 0.71 0.17 -3.63; H -0.28 -3.08 2.19; H 1.51 -1.54 3.13; H -2.52 1.82 -2.35; H 0.99 0.00 3.85"}}, "barrier_to_diffusion_eV": {"r²SCAN+rVV10": 0.29, "rev-vdW-DF2": 0.28, "PBE0-D3(BJ)": 0.25, "r²SCAN": 0.24}, "the_step_across_that_top_in_r²SCAN+rVV10": {"gas's_move_Å": 3.5, "film's_largest_move_Å": 1.1, "smallest_ring_found_that_the_gas_passes_through": "our search found none, but can miss a large one", "top_above_the_minima_on_its_two_sides,_at_the_relaxations'_settings_eV": [0.3, 0.04]}}, "cell 3": {"search": "The potential tried 74 windows and relaxed 50 hops among 55 sites, in 35,113 force calls. The path repeats after 12.2 Å. DFT was run at 4 of its 9 tops, and at 10 of rival paths.", "highest_top": {"energy_above_the_free_gas_eV": {"r²SCAN+rVV10": 0.32, "rev-vdW-DF2": 0.41, "PBE0-D3(BJ)": 0.38, "r²SCAN": 0.59}, "r²SCAN+rVV10": {"it_is": "a converged saddle", "zero-point_energy_above_the_free_gas's_eV": 0.03, "gas's_wavenumbers_per_cm": [60, 80, 100, 270, 630, 640, 1350, 2410], "gas's_bonds_Å": [1.166, 1.17], "nearest_contacts_Å": "O···H 2.34, O···H 2.45, O···H 2.56, O···H 2.65, O···O 2.65, O···O 2.66", "gas's_Bader_charge": -0.03, "from_its_centre_to_the_untouched_film's_nearest_atom_Å": 2.1, "film's_largest_move_Å": "H 0.58", "film's_strain_energy_eV": 0.31, "film's_bonds_changed": "none", "gas's_atoms_from_its_centre_Å": "C 0.00 0.00 0.01; O 0.75 0.88 -0.13; O -0.75 -0.88 0.13", "film's_atoms_within_4_Å_of_that_centre": "H 0.24 0.63 -2.40; H 0.86 -1.04 -2.35; O 1.32 0.25 2.38; C 1.07 -0.02 -2.68; O -0.40 2.25 1.84; H 1.97 0.33 -2.18; H -0.44 2.78 -1.37; H -2.94 0.73 0.79; Si 0.80 1.73 2.80; Si 2.68 -0.64 2.18; H -2.66 -1.76 -1.49; O 2.22 -2.15 1.79; H -2.65 0.21 2.45; C -2.99 1.05 1.84; O 3.74 -0.14 1.04; Si -1.99 2.54 2.17; H -0.77 -2.90 -2.56"}}, "barrier_to_diffusion_eV": {"r²SCAN+rVV10": 0.74, "rev-vdW-DF2": 0.82, "PBE0-D3(BJ)": 0.79, "r²SCAN": 0.79}, "the_step_across_that_top_in_r²SCAN+rVV10": {"gas's_move_Å": 6.9, "film's_largest_move_Å": 1.5, "smallest_ring_found_that_the_gas_passes_through": "Si₁₁O₁₁", "top_above_the_minima_on_its_two_sides,_at_the_relaxations'_settings_eV": [0.17, 0.75]}}, "cell 4": {"search": "The potential tried 74 windows and relaxed 36 hops among 50 sites, in 28,207 force calls. The path repeats after 16.9 Å. DFT was run at 1 of its 8 tops, and at 6 of rival paths.", "highest_top": {"energy_above_the_free_gas_eV": {"r²SCAN+rVV10": 0.22, "rev-vdW-DF2": 0.38, "PBE0-D3(BJ)": 0.34, "r²SCAN": 0.54}, "r²SCAN+rVV10": {"it_is": "a converged saddle", "zero-point_energy_above_the_free_gas's_eV": 0.03, "gas's_wavenumbers_per_cm": [50, 110, 160, 190, 630, 640, 1350, 2410], "gas's_bonds_Å": [1.167, 1.17], "nearest_contacts_Å": "O···H 2.38, O···H 2.48, O···H 2.63, C···O 2.71, C···O 2.73, O···H 2.79", "gas's_Bader_charge": -0.02, "from_its_centre_to_the_untouched_film's_nearest_atom_Å": 1.64, "film's_largest_move_Å": "H 1.59", "film's_strain_energy_eV": 0.47, "film's_bonds_changed": "none", "gas's_atoms_from_its_centre_Å": "C -0.01 0.00 -0.01; O -1.06 0.43 0.23; O 1.07 -0.42 -0.22", "film's_atoms_within_4_Å_of_that_centre": "H -0.21 0.40 2.45; H 1.45 -0.20 2.22; O -1.48 -1.90 -1.27; O -0.30 -0.08 -2.72; H 0.30 2.29 1.78; C 0.66 -0.01 2.95; Si -1.00 -1.53 -2.75; O -0.92 2.95 -1.38; H -1.41 2.69 1.52; C -0.39 3.07 1.46; O 1.67 1.66 -2.59; O -2.09 -2.66 1.15; Si 0.01 3.66 -0.24; Si 1.02 0.50 -3.49; O 1.56 3.34 -0.62; Si -2.31 -2.98 -0.42; H 1.03 0.75 3.65"}}, "barrier_to_diffusion_eV": {"r²SCAN+rVV10": 0.65, "rev-vdW-DF2": 0.73, "PBE0-D3(BJ)": 0.71, "r²SCAN": 0.7}, "the_step_across_that_top_in_r²SCAN+rVV10": {"gas's_move_Å": 5.5, "film's_largest_move_Å": 0.6, "smallest_ring_found_that_the_gas_passes_through": "Si₁₀O₁₀", "larger_ring_found_around_the_gas_at_the_top": "Si₁₁O₁₁", "top_above_the_minima_on_its_two_sides,_at_the_relaxations'_settings_eV": [0.55, 0.53]}}, "cell 5": {"search": "The potential tried 74 windows and relaxed 63 hops among 75 sites, in 50,524 force calls. The path repeats after 12.0 Å. DFT was run at 5 of its 11 tops, and at 7 of rival paths.", "highest_top": {"energy_above_the_free_gas_eV": {"r²SCAN+rVV10": 0.41, "rev-vdW-DF2": 0.56, "PBE0-D3(BJ)": 0.57, "r²SCAN": 0.73}, "r²SCAN+rVV10": {"it_is": "a converged saddle", "zero-point_energy_above_the_free_gas's_eV": 0.04, "gas's_wavenumbers_per_cm": [130, 140, 170, 220, 620, 630, 1360, 2420], "gas's_bonds_Å": [1.166, 1.168], "nearest_contacts_Å": "O···H 2.35, O···H 2.43, O···H 2.45, O···H 2.48, O···O 2.73, C···O 2.74", "gas's_Bader_charge": -0.04, "from_its_centre_to_the_untouched_film's_nearest_atom_Å": 2.36, "film's_largest_move_Å": "H 1.38", "film's_strain_energy_eV": 0.47, "film's_bonds_changed": "none", "gas's_atoms_from_its_centre_Å": "C 0.00 0.00 -0.01; O -0.59 1.00 -0.06; O 0.59 -1.00 0.07", "film's_atoms_within_4_Å_of_that_centre": "O 0.67 0.45 2.62; O 1.00 -0.08 -2.56; O -1.57 -0.91 2.22; H -1.46 -1.89 -1.69; H 2.04 2.07 -0.50; H 0.53 2.82 -1.05; Si -0.14 -0.90 2.99; H -2.56 1.08 -1.51; H -0.13 -2.95 -1.20; H -3.06 0.95 0.18; O 2.96 0.09 1.31; C 1.54 2.52 -1.35; C -0.62 -2.49 -2.06; O 0.78 -2.14 2.54; Si 2.19 0.96 2.44; Si 0.53 -1.53 -3.13; Si 1.55 1.43 -2.83; H 2.88 -1.88 -1.21; C -3.36 1.31 -0.80; O 2.09 2.54 2.04"}}, "barrier_to_diffusion_eV": {"r²SCAN+rVV10": 0.88, "rev-vdW-DF2": 0.9, "PBE0-D3(BJ)": 0.94, "r²SCAN": 0.89}, "the_step_across_that_top_in_r²SCAN+rVV10": {"gas's_move_Å": 3.3, "film's_largest_move_Å": 1.3, "smallest_ring_found_that_the_gas_passes_through": "our search found none, but can miss a large one", "top_above_the_minima_on_its_two_sides,_at_the_relaxations'_settings_eV": [0.33, 0.4]}}}, "notes_on_the_results": {"doubts": ["In cell 1, r²SCAN+rVV10 confirmed no saddle at 1 of the path's tops, and slid well aside and below the proposal there, so the value may be too low.", "In cell 5, r²SCAN+rVV10 confirmed no saddle at 1 of the path's tops, and slid well aside and below the proposal there, so the value may be too low."]}, "run_times": ["r²SCAN+rVV10 relaxation and vibrations of the free gas, in VASP (3 atoms): 608 s on 16 vCPUs (Intel Xeon).", "single points in r²SCAN+rVV10, then rev-vdW-DF2, then r²SCAN, then PBE0-D3(BJ), in VASP, 16 runs (3 to 128 atoms): 222 to 1,964 s each on 16 vCPUs (AMD EPYC, Intel Xeon).", "r²SCAN+rVV10 relaxation of the film alone, in VASP, 10 runs (125 atoms): 247 to 4,592 s each on 16 vCPUs (AMD EPYC, Intel Xeon).", "the search for sites and paths with the learned potential PET-MAD-S 1.6, 5 runs (128 atoms): 6,172 to 10,279 s each on 16 vCPUs (AMD EPYC).", "r²SCAN+rVV10 relaxation of the gas at a site, in VASP, 20 runs (128 atoms): 131 to 2,342 s each on 16 vCPUs (AMD EPYC, Intel Xeon).", "r²SCAN+rVV10 search for the saddle at a top, in VASP, 58 runs (128 atoms): 406 to 3,187 s each on 16 vCPUs (AMD EPYC, Intel Xeon).", "r²SCAN+rVV10 relaxations from both sides of the highest top, in VASP, 5 runs (128 atoms): 1,439 to 1,705 s each on 16 vCPUs (AMD EPYC, Intel Xeon).", "single points in r²SCAN+rVV10, in VASP, 10 runs (125 atoms): 209 to 403 s each on 16 vCPUs (AMD EPYC, Intel Xeon).", "r²SCAN+rVV10 vibrations of the gas in the held film, in VASP, 10 runs (128 atoms): 842 to 1,778 s each on 16 vCPUs (AMD EPYC, Intel Xeon)."]}